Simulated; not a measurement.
{"material": "La7Pd3", "space_group": "P6_3mc (186)", "method": "Plane-wave PAW DFT in our DFT code, on a perfect, fully ordered crystal, which may really be disordered, or stable only at another pressure or temperature. The main method, r²SCAN, relaxed it at 0 K within its space group, and searched its primitive cell for a lower electronic or magnetic state. Its Fermi surface is in r²SCAN, PBEsol, LAK (the meta-GGA of Lebeda, Aschebrock and Kümmel), HSE06 and r²SCAN with spin–orbit coupling, all from that structure and any moments, with no further search. Spin–orbit coupling is left out unless it's named. The interpolated bands were cut into sheets at a row of energies, for a thermal mean at 295 K, and Chambers's formula was summed over the electrons' semiclassical orbits on them, without magnetic breakdown. Except in any section on phonons, the scattering isn't calculated. Every state is assumed to have either the same mean free path λ or the same relaxation time, whose size then cancels from the weak-field Hall coefficient. In r²SCAN, PBEsol, LAK, HSE06 and r²SCAN with spin–orbit coupling the sheets are the program's coarser ones, since the run with the usual ones failed. The Hall tensors for assumed scattering in r²SCAN, PBEsol, LAK, HSE06 and r²SCAN with spin–orbit coupling, at 295 K, and any bands' parts of them, come instead from further runs, in which our own code summed the weak-field limit of Chambers's formula over the sheets' triangles, with no orbits. Those sheets were cut at the usual accuracy, though in LAK and HSE06 without the program's optional refinement.", "definitions": "The Hall tensor R is that of E = (R B) × J, and is negative for electrons. Its mean is a third of its trace. The Hall density is 1/|eR|, from that mean, and counts the carriers only for a single round pocket. ρλ is the resistivity times an equal path, and its mean is that of the mean conductivity. The Hall mobility is the size of the mean R over the mean resistivity, so in an anisotropic metal it mixes directions. It's left out where the anisotropy is extreme, or puts it above the mobility for every choice of axes. The ballistic conductance is per area of the named plane. x lies along a, y in the plane of a and b, and z at right angles to both.", "tests": "Our tests, as shares of a Hall tensor's largest component (or of 0.5e-10 m³/C, if that is more), for assumed scattering: in the main method, finer meshes and sheets moved about 4,000 metals' tensors at 0 K by a median 0.3%, about one in 100 by over 10%, and the worst by 56%. Our own sum over the triangles stands in for the orbits where the usual sheets failed, where ρλ differs over tenfold between directions, or where the tensors at 0 and 295 K lie very far apart. In PBEsol, VASP with BoltzTraP2 repeated 131 cells of up to 8 atoms within a median 2.5% for equal paths and 5% for equal times, though a tenth were over about 20% off, and the worst 73%. The finer settings moved the mean transverse magnetoresistance at 100 T nm by a median 0.3% of itself and up to 20%, where it's over 0.001%. HSE06's k-mesh is twice as coarse as the others', and neither it nor the phonons' meshes were tested.", "lab_check": "Our Hall coefficients missed their lab check, which was fixed beforehand for equal paths. In 15 nonmagnetic compounds at room temperature, two of them silicides and none an aluminide, the main method's differed from the measured ones by a median 59%, with one sign wrong, and 5 of 14 elements' signs were wrong too. For equal times the compounds' differed by 57%, with no sign wrong. With the phonons' own scattering they differed by 39%, with no sign wrong, in the 14 that gave a value. Most of the measurements are of films or were read off figures, and three doubtful ones were left out. Other studies of three of our worst misses, which we looked for only afterwards, differ from those used by up to tenfold and lie nearer to ours, so these figures may overstate our errors up to twofold.", "series": ["The La–Pd system: Hall coefficients", "Crystals in P6_3mc with 2+6+6 La and 6 X in the primitive cell: Hall coefficients"], "doubts": ["Some of these results are doubtful; see the notes after them."], "with_the_phonons'_scattering": "Its phonons weren't calculated, so its stability is unchecked too.", "Hall_coefficient_at_295_K_for_assumed_scattering_1e-10_m3_C": {"r²SCAN": {"equal_mean_free_paths": {"field along a": 2.5, "field along c": -14.5, "mean": -3.17}, "equal_relaxation_times": {"field along a": 4.01, "field along c": -10.4, "mean": -0.786}}, "PBEsol": {"equal_mean_free_paths": {"field along a": 2.7, "field along c": -16.1, "mean": -3.58}, "equal_relaxation_times": {"field along a": 3.22, "field along c": -11.6, "mean": -1.73}}, "LAK": {"equal_mean_free_paths": {"field along a": 2.91, "field along c": -15.4, "mean": -3.2}, "equal_relaxation_times": {"field along a": 5.39, "field along c": -10.6, "mean": 0.06}}, "HSE06": {"equal_mean_free_paths": {"field along a": 5.58, "field along c": -21.3, "mean": -3.39}, "equal_relaxation_times": {"field along a": 7.05, "field along c": -17.4, "mean": -1.09}}, "r²SCAN with spin–orbit coupling": {"equal_mean_free_paths": {"field along a": 3.82, "field along c": -13.2, "mean": -1.86}, "equal_relaxation_times": {"field along a": 5.99, "field along c": -10.1, "mean": 0.62}}}, "its_mean_for_equal_paths": {"sign": "All 5 methods with a value have it negative, though they share that assumption.", "range_across_methods_1e-10_m3_C": 1.72, "as_percent_of_their_mean_size": 57.0, "equal_times_give_the_opposite_sign_in": ["LAK", "r²SCAN with spin–orbit coupling"]}, "from_that_mean": {"r²SCAN": {"sign": "as of electrons", "Hall_density_1e22_per_cm3": 1.97, "Hall_density_per_atom": 0.606, "Hall_mobility_for_each_nm_of_path_cm2_V_s": 1.03}, "PBEsol": {"sign": "as of electrons", "Hall_density_1e22_per_cm3": 1.74, "Hall_density_per_atom": 0.537, "Hall_mobility_for_each_nm_of_path_cm2_V_s": 1.17}, "HSE06": {"sign": "as of electrons", "Hall_density_1e22_per_cm3": 1.84, "Hall_density_per_atom": 0.567, "Hall_mobility_for_each_nm_of_path_cm2_V_s": 1.04}}, "by_band_in_r²SCAN_for_equal_paths": {"about": "The bands near the Fermi level, upwards in energy, but for those with next to no part. Two that a screw axis sticks together on a face of the zone count as one.", "bands": [{"percent_of_the_conductivity": 0.0, "part_of_the_mean_Hall_coefficient_1e-10_m3_C": 0.011}, {"percent_of_the_conductivity": 26.0, "part_of_the_mean_Hall_coefficient_1e-10_m3_C": 4.88}, {"percent_of_the_conductivity": 58.5, "part_of_the_mean_Hall_coefficient_1e-10_m3_C": -1.33}, {"percent_of_the_conductivity": 15.4, "part_of_the_mean_Hall_coefficient_1e-10_m3_C": -6.73}]}, "magnetoresistance": {"about": "The rise of the resistivity in a field, in % and to no finer than 0.001, for equal paths. It depends only on the field times the path. A mean is over fields and currents along x, y and z. These values have no lab check.", "transverse_mean": {"r²SCAN": {"100 T nm": 5.0, "1000 T nm": 130.0}, "PBEsol": {"100 T nm": 4.8, "1000 T nm": 130.0}, "LAK": {"100 T nm": 4.7, "1000 T nm": 130.0}, "HSE06": {"100 T nm": 4.2, "1000 T nm": 120.0}, "r²SCAN with spin–orbit coupling": {"100 T nm": 4.9, "1000 T nm": 130.0}}, "longitudinal_mean": {"r²SCAN": {"100 T nm": 2.3, "1000 T nm": 39.0}, "PBEsol": {"100 T nm": 2.4, "1000 T nm": 41.0}, "LAK": {"100 T nm": 2.2, "1000 T nm": 39.0}, "HSE06": {"100 T nm": 2.0, "1000 T nm": 38.0}, "r²SCAN with spin–orbit coupling": {"100 T nm": 2.2, "1000 T nm": 37.0}}, "in_r²SCAN_at_100_T_nm": {"field along x": {"current along x": 3.1, "current along y": 7.1, "current along z": 2.4}, "field along y": {"current along x": 7.1, "current along y": 3.1, "current along z": 2.5}, "field along z": {"current along x": 5.3, "current along y": 5.3, "current along z": 0.81}}}, "Fermi_surface": {"r²SCAN": {"rho_lambda_1e-16_ohm_m2": {"along a": 38.2, "along c": 22.2, "mean": 30.8}, "mean_speed_1e5_m_s": 2.1, "ballistic_conductance_1e15_S_m2": {"(0001)": 0.3, "(10-10)": 0.212, "(11-20)": 0.215, "(10-11)": 0.272}}, "PBEsol": {"rho_lambda_1e-16_ohm_m2": {"along a": 38.8, "along c": 21.4, "mean": 30.5}, "mean_speed_1e5_m_s": 1.9, "ballistic_conductance_1e15_S_m2": {"(0001)": 0.307, "(10-10)": 0.21, "(11-20)": 0.213, "(10-11)": 0.278}}, "LAK": {"rho_lambda_1e-16_ohm_m2": {"along a": 38.4, "along c": 22.3, "mean": 31.0}, "mean_speed_1e5_m_s": 2.12, "ballistic_conductance_1e15_S_m2": {"(0001)": 0.299, "(10-10)": 0.21, "(11-20)": 0.214, "(10-11)": 0.271}}, "HSE06": {"rho_lambda_1e-16_ohm_m2": {"along a": 41.3, "along c": 22.9, "mean": 32.5}, "mean_speed_1e5_m_s": 2.4, "ballistic_conductance_1e15_S_m2": {"(0001)": 0.286, "(10-10)": 0.196, "(11-20)": 0.2, "(10-11)": 0.26}}, "r²SCAN with spin–orbit coupling": {"rho_lambda_1e-16_ohm_m2": {"along a": 40.7, "along c": 23.0, "mean": 32.4}, "mean_speed_1e5_m_s": 2.01, "ballistic_conductance_1e15_S_m2": {"(0001)": 0.288, "(10-10)": 0.199, "(11-20)": 0.203, "(10-11)": 0.26}}}, "at_0_K": {"Hall_coefficient_1e-10_m3_C": {"r²SCAN": {"equal_mean_free_paths": {"field along a": 4.22, "field along c": -19.2, "mean": -3.58}, "equal_relaxation_times": {"field along a": 4.32, "field along c": -14.5, "mean": -1.94}}}, "largest_change_of_a_component_with_finer_meshes_and_sheets_in_r²SCAN": {"equal_mean_free_paths": {"1e-10_m3_C": 0.05, "percent_of_the_largest_component": 0.3}, "equal_relaxation_times": {"1e-10_m3_C": 0.024, "percent_of_the_largest_component": 0.2}}}, "copper_calculated_likewise": {"Hall_coefficient_at_295_K_1e-10_m3_C": {"with_the_phonons'_scattering": {"r²SCAN": -0.399, "PBEsol": -0.389, "RPBE": -0.477}, "equal_mean_free_paths": {"r²SCAN": -0.357, "PBEsol": -0.358, "LAK": -0.35, "HSE06": -0.375}, "equal_relaxation_times": {"r²SCAN": -0.452, "PBEsol": -0.453, "LAK": -0.444, "HSE06": -0.472}}, "transverse_magnetoresistance_at_100_T_nm_percent": {"r²SCAN": 0.027, "PBEsol": 0.027, "LAK": 0.027, "HSE06": 0.028}}, "structure_in_r²SCAN": {"conventional_cell": {"lengths_A": [10.3621, 10.3621, 6.6314], "angles_deg": [90.0, 90.0, 120.0]}, "primitive_vectors_A": [[10.3621, 0.0, 0.0], [-5.1811, 8.9739, 0.0], [0.0, 0.0, 6.6314]], "fractional_sites": [["La", 0.3333, 0.6667, 0.9999], ["La", 0.6667, 0.3333, 0.4999], ["La", 0.1254, 0.8746, 0.2145], ["La", 0.1254, 0.2507, 0.2145], ["La", 0.7493, 0.8746, 0.2145], ["La", 0.8746, 0.1254, 0.7145], ["La", 0.8746, 0.7493, 0.7145], ["La", 0.2507, 0.1254, 0.7145], ["La", 0.4631, 0.5369, 0.5158], ["La", 0.4631, 0.9262, 0.5158], ["La", 0.0738, 0.5369, 0.5158], ["La", 0.5369, 0.4631, 0.0158], ["La", 0.5369, 0.0738, 0.0158], ["La", 0.9262, 0.4631, 0.0158], ["Pd", 0.1882, 0.8118, 0.7606], ["Pd", 0.1882, 0.3765, 0.7606], ["Pd", 0.6235, 0.8118, 0.7606], ["Pd", 0.8118, 0.1882, 0.2606], ["Pd", 0.8118, 0.6235, 0.2606], ["Pd", 0.3765, 0.1882, 0.2606]]}, "notes_on_the_results": {"doubts": ["In HSE06 the program warned of a possible lower state, with a gap or unpaired spins, though true metals can get that warning too. None was searched for.", "In r²SCAN its bands' parts of the mean Hall coefficient for equal paths nearly cancel, so unequal scattering could change even its sign."]}, "run_times": ["r²SCAN relaxation of the crystal, with a search for lower electronic states, in our DFT code (20 atoms): 839 s on 32 vCPUs (AMD EPYC).", "r²SCAN Fermi sheets at 295 K, with their orbits in a magnetic field, in our DFT code, in which at least one calculation stopped for want of memory: 746 s on 16 vCPUs (Intel Xeon).", "r²SCAN Fermi sheets at 295 K, with their orbits in a magnetic field, in our DFT code (20 atoms): 253 s on 16 vCPUs (Intel Xeon).", "r²SCAN Fermi sheets at 0 K, with their orbits in a magnetic field, in our DFT code, 2 runs (20 atoms): 104 to 572 s each on 16 vCPUs (Intel Xeon).", "PBEsol Fermi sheets at 295 K, with their orbits in a magnetic field, in our DFT code, in which at least one calculation stopped for want of memory: 1,173 s on 16 vCPUs (Intel Xeon).", "PBEsol Fermi sheets at 295 K, with their orbits in a magnetic field, in our DFT code (20 atoms): 257 s on 16 vCPUs (Intel Xeon).", "LAK Fermi sheets at 295 K, with their orbits in a magnetic field, in our DFT code, in which at least one calculation stopped for want of memory: 675 s on 16 vCPUs (Intel Xeon).", "LAK Fermi sheets at 295 K, with their orbits in a magnetic field, in our DFT code (20 atoms): 273 s on 16 vCPUs (Intel Xeon).", "HSE06 Fermi sheets at 295 K, with their orbits in a magnetic field, in our DFT code, in which at least one calculation stopped for want of memory: 1,296 s on 16 vCPUs (Intel Xeon).", "HSE06 Fermi sheets at 295 K, with their orbits in a magnetic field, in our DFT code (20 atoms): 302 s on 16 vCPUs (Intel Xeon).", "r²SCAN with spin–orbit coupling Fermi sheets at 295 K, with their orbits in a magnetic field, in our DFT code, in which at least one calculation stopped for want of memory: 2,539 s on 16 vCPUs (Intel Xeon).", "r²SCAN with spin–orbit coupling Fermi sheets at 295 K, with their orbits in a magnetic field, in our DFT code (20 atoms): 656 s on 16 vCPUs (AMD EPYC).", "r²SCAN Fermi sheets at 295 K, for the sum over their triangles, in our DFT code (20 atoms): 611 s on 16 vCPUs (AMD EPYC).", "PBEsol Fermi sheets at 295 K, for the sum over their triangles, in our DFT code, 2 runs (20 atoms): 219 to 515 s each on 16 vCPUs (AMD EPYC, Intel Xeon).", "LAK Fermi sheets at 295 K, for the sum over their triangles, in our DFT code (20 atoms): 217 s on 16 vCPUs (Intel Xeon).", "HSE06 Fermi sheets at 295 K, for the sum over their triangles, in our DFT code (20 atoms): 818 s on 16 vCPUs (Intel Xeon).", "r²SCAN with spin–orbit coupling Fermi sheets at 295 K, for the sum over their triangles, in our DFT code, in which at least one calculation stopped for want of memory, 2 runs: 571 to 1,463 s each on 16 vCPUs (Intel Xeon).", "r²SCAN with spin–orbit coupling Fermi sheets at 295 K, for the sum over their triangles, in our DFT code, 2 runs (20 atoms): 464 to 8,783 s each on 32 vCPUs (AMD EPYC, Intel Xeon).", "r²SCAN with spin–orbit coupling Fermi sheets at 295 K, for the sum over their triangles, in our DFT code, in which at least one calculation stopped for want of memory: 788 s on 32 vCPUs (Intel Xeon)."]}